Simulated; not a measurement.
{"formula": "TlIn5Br6", "space_group": "C2/m", "property": "refractive index and optical absorption", "method": {"name": "r²SCAN+rVV10 by independent particles, moved to HSE06's gap, without excitons, local fields, phonons or spin–orbit coupling", "program": "dft", "known_error": "In our tests on 54 crystals with direct gaps over 1.2 eV, it missed the refractive index measured below the gap by 3% on average, while Abbe numbers were about a quarter too high, and absorption near the edge was often only half the measured."}, "notes": ["The onsets share the error of HSE06's gap. In our tests on 31 oxides and halides of Zn, Cd, Ga, In, Ge, Sn or Sb, HSE06's gap was nearly always narrower than the measured one, by 0.55 eV on average.", "In our tests on five halides of Tl or Pb, HSE06's gap with the coupling was 0.4 to 1.0 eV narrower than the measured one.", "The remaining notes are on the crystal's structure and ground state.", "Without spin–orbit coupling, the gap in r²SCAN+rVV10 of a halide of Tl or Pb is typically about 10% too narrow."], "caution": "Some of these results are doubtful; see the notes after them.", "values": {"refractive_index_at_long_wavelengths": 2.43, "electronic_permittivity": 5.92, "refractive_index_at_589_nm": 2.73, "birefringence_at_long_wavelengths": 0.001, "birefringence_at_589_nm": 0.003, "abbe_number": null, "onset_of_direct_absorption_at_1_per_μm_eV": 1.74, "onset_above_band_gap_eV": 0.02, "onset_of_direct_absorption_at_10_per_μm_eV": 2.74, "direct_absorption_at_589_nm_per_μm": 4.6, "efficiency_of_an_ideal_solar_cell_0.5_μm_thick_by_direct_absorption_percent": 27.3}, "structure": {"cell": {"a": 8.036, "b": 13.907, "c": 8.038, "beta": 109.44}, "sites": [["Tl", "2a", 0, 0, 0], ["In", "2d", 0, 0.5, 0.5], ["In", "4g", 0, 0.3328, 0], ["In", "4h", 0, 0.1655, 0.5], ["Br", "4i", 0.2528, 0, 0.7512], ["Br", "8j", 0.2482, 0.3325, 0.7482]], "relaxed_in": "r²SCAN+rVV10", "starting_structure": "a calculated one from the Alexandria database"}, "ground_state": {"method": "r²SCAN+rVV10", "program": "dft", "energy_above_hull_meV_per_atom": 69, "magnetic_order": "none"}, "notes_on_the_results": {"notes": ["Every transition is moved up by 0.40 eV, which makes the least direct gap 1.72 eV, as in HSE06. That is also its band gap.", "The transition across r²SCAN+rVV10's least direct gap, at Γ, is allowed: its Kane energy 2|p|²/m is 1.59 eV, as a mean over polarisations.", "Up to 9 eV, the mean ε₂, smoothed by 0.1 eV, has peaks of 10 at 4.9 eV, 4.4 at 6.9 eV and 4.0 at 8.2 eV.", "Light of 589 nm lies above the direct gap, so the index there is the real part of a complex one, which we haven't tested and which can change fast with the wavelength. The mean index rises by 0.0578 from 656 to 486 nm, for an Abbe number of 29.9, which doesn't count, since the crystal absorbs at or near those wavelengths.", "Sunlight (AM1.5G) offers 21.9 mA/cm² above the band gap of 1.72 eV, of which a film 500 nm thick on a mirror, with no reflection at its front, absorbs 20.9. With only the radiative loss of a perfect absorber with that gap, a film's efficiency would be 27.3%.", "Spin–orbit coupling, which is left out, narrows the least direct gap by 0.06 eV, and may move the onsets by as much."]}, "run_times": {"this_property": ["HSE06 single point with band energies (12 atoms, 36 k-points, bands at 1 k-point): 24 s on 32 vCPUs (Intel Xeon).", "r²SCAN+rVV10 single point with independent-particle optics (12 atoms, 36 k-points, 133 bands, k·p interpolation between the k-points): 2.9 min on 4 vCPUs (Intel Xeon).", "r²SCAN+rVV10 single point with independent-particle optics (12 atoms, 36 k-points, 1 k-point for the optics, 21 empty bands): 59 s on 4 vCPUs (Intel Xeon).", "Together these used 28 vCPU-minutes."]}}